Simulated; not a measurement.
{"formula": "Ag3CuIn4Te8", "space_group": "P-4", "property": "refractive index and optical absorption", "method": {"name": "r²SCAN+rVV10 by independent particles, moved to HSE06's gap, without excitons, local fields, phonons or spin–orbit coupling", "program": "dft", "known_error": "In our tests on 54 crystals with direct gaps over 1.2 eV, it missed the refractive index measured below the gap by 3% on average, while Abbe numbers were about a quarter too high, and absorption near the edge was often only half the measured."}, "notes": ["The onsets share the error of HSE06's gap. In our tests on 80 compounds of Cu or Ag, HSE06 missed the measured gap by 0.35 eV on average, and was usually too narrow.", "The remaining notes are on the crystal's structure and ground state.", "The ground state's two gaps alone don't show whether spin–orbit coupling has inverted the bands.", "r²SCAN+rVV10 puts Cu's and Ag's filled d levels too high, so such a compound's gap is typically 0.6 to 1.1 eV too narrow, and can close.", "With spin–orbit coupling a gap in r²SCAN+rVV10 is usually too narrow, unless the bands are inverted, so it needn't be nearer the real one than the gap without."], "caution": "Some of these results are doubtful; see the notes after them.", "values": {"refractive_index_at_long_wavelengths": 3.07, "electronic_permittivity": 9.44, "refractive_index_at_589_nm": 3.77, "refractive_index_at_589_nm_by_polarisation": {"across c": 3.79, "along c": 3.73}, "birefringence_at_long_wavelengths": 0.018, "birefringence_at_589_nm": 0.066, "abbe_number": null, "onset_of_direct_absorption_at_1_per_μm_eV": 1.03, "onset_above_band_gap_eV": 0.05, "onset_of_direct_absorption_at_10_per_μm_eV": 2.01, "direct_absorption_at_589_nm_per_μm": 14, "efficiency_of_an_ideal_solar_cell_0.5_μm_thick_by_direct_absorption_percent": 29.5}, "structure": {"cell": {"a": 6.39, "c": 12.734}, "sites": [["Ag", "1a", 0, 0, 0], ["Ag", "2g", 0, 0.5, 0.2578], ["Cu", "1d", 0.5, 0.5, 0.5], ["In", "1b", 0, 0, 0.5], ["In", "1c", 0.5, 0.5, 0], ["In", "2g", 0, 0.5, 0.7464], ["Te", "4h", 0.2424, 0.2506, 0.1276], ["Te", "4h", 0.2641, 0.7336, 0.3834]], "relaxed_in": "r²SCAN+rVV10", "starting_structure": "a calculated one from the Materials Project"}, "ground_state": {"method": "r²SCAN+rVV10", "program": "dft", "energy_above_hull_meV_per_atom": 5, "magnetic_order": "none"}, "notes_on_the_results": {"notes": ["Every transition is moved up by 0.48 eV, which makes the least direct gap 0.99 eV, as in HSE06. That is also its band gap.", "The transition across r²SCAN+rVV10's least direct gap, at Γ, is allowed: its Kane energy 2|p|²/m is 2.82 eV, as a mean over polarisations (0.00 across c and 8.5 along c). Another strong transition lies only 0.04 eV higher, and isn't counted.", "The polarisations' onsets lie close together: their spread, from where one reaches 1 per μm to where all do, is 0.04 eV.", "Up to 8 eV, the mean ε₂, smoothed, has peaks of 9.5 at 2.5 eV and 12 at 5.0 eV.", "Light of 589 nm lies above the direct gap, so the index there is the real part of a complex one, which we haven't tested and which can change fast with the wavelength. The mean index doesn't rise from 656 nm to 486, where it is 3.53 and 3.13, so it has no Abbe number.", "Sunlight (AM1.5G) offers 49.0 mA/cm² above the band gap of 0.99 eV, of which a film 500 nm thick on a mirror, with no reflection at its front, absorbs 46.1. With only the radiative loss of a perfect absorber with that gap, a film's efficiency would be 29.5%.", "Spin–orbit coupling, which is left out, narrows the band gap by 0.26 eV, and may move the onsets by as much."]}, "run_times": {"this_property": ["HSE06 single point (16 atoms, 54 k-points): 29 s on 32 vCPUs (AMD EPYC).", "HSE06 single point (16 atoms, 54 k-points): 3.2 min on 32 vCPUs (AMD EPYC).", "r²SCAN+rVV10 single point with independent-particle optics, 2 runs (16 atoms, 64 k-points): 60 s (1 k-point for the optics, 27 empty bands) and 28 min (90 empty bands) on 4 vCPUs (AMD EPYC).", "Together these used 3.9 vCPU-hours."]}}